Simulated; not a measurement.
{"formula": "Mg3MoN4", "space_group": "C2/m", "property": "Seebeck coefficient against doping and temperature", "of": {"carriers": "electrons"}, "method": {"name": "Boltzmann equation at a constant relaxation time, on HSE06's bands with spin–orbit coupling, as our own script fitted them to its levels and r²SCAN's", "program": "The DFT code and BoltzTraP2 26.3.1", "known_error": "In our only tests with gaps over 1 eV in r²SCAN, on three oxides and TiCoSb, whose gaps reach 2.2 eV, it fell short of all 14 measured coefficients, typically by a third."}, "notes": ["BoltzTraP2 interpolated the bands from 231 k-points that symmetry leaves distinct, and misses further points near the edges by about 1 meV.", "Each mass is that of one parabolic band with as many electrons and the same conductivity or Seebeck coefficient.", "The values without an axis are for grains of all orientations side by side. In so low a symmetry the axes are the conductivity's principal ones, which are found anew at each doping and temperature.", "While one sign of carrier conducts, the coefficient depends on how the relaxation time changes with energy, and not on its length. The second set of values has scattering in proportion to the density of states, which in doped crystals missed measurements by more, nearly always falling short, and sometimes had the wrong sign.", "Doping only moves the Fermi level in the static crystal's bands, which is crude at 10²¹ per cm³. Phonon drag and polarons are left out, and whether the crystal can be so doped or so heated isn't calculated.", "The remaining notes are on the crystal's structure and ground state.", "The gap in r²SCAN is typically 20 to 30% too narrow, by our tests."], "caution": "Some of these results are doubtful; see the notes after them.", "structure": {"cell": {"a": 9.08, "b": 7.12, "c": 6.028, "beta": 90.48}, "sites": [["Mg", "4i", 0.1138, 0, 0.3238], ["Mg", "8j", 0.1175, 0.2678, 0.8317], ["Mo", "4i", 0.3316, 0, 0.6696], ["N", "4i", 0.1247, 0, 0.682], ["N", "4i", 0.3568, 0, 0.3663], ["N", "8j", 0.1234, 0.2755, 0.18]], "relaxed_in": "r²SCAN", "starting_structure": "a calculated one from the Materials Project"}, "values": {"net_doping_per_cm3": [1e+18, 1e+19, 1e+20, 1e+21], "seebeck_coefficient_microvolt_per_K": {"300 K": [-556, -359, -175, -68], "600 K": [-662, -464, -272, -116], "900 K": [-721, -523, -327, -147]}, "seebeck_coefficient_with_scattering_by_density_of_states_microvolt_per_K": {"300 K": [-501, -305, -127, -25], "600 K": [-591, -393, -202, -52], "900 K": [-646, -448, -253, -81]}, "seebeck_coefficient_by_axis_microvolt_per_K": {"best conducting": {"300 K": [-551, -354, -169, -75], "600 K": [-653, -456, -265, -133], "900 K": [-728, -530, -337, -168]}, "second": {"300 K": [-554, -357, -172, -59], "600 K": [-653, -455, -263, -105], "900 K": [-708, -510, -315, -135]}, "third": {"300 K": [-568, -372, -188, -68], "600 K": [-686, -488, -295, -107], "900 K": [-727, -528, -329, -132]}}, "conductivity_over_relaxation_time_1e18_per_ohm_m_s": {"300 K": [0.017, 0.17, 1.7, 16], "600 K": [0.016, 0.16, 1.6, 15], "900 K": [0.015, 0.15, 1.4, 13]}, "conductivity_over_relaxation_time_by_axis_1e18_per_ohm_m_s": {"best conducting": {"300 K": [0.021, 0.21, 2.0, 17], "600 K": [0.018, 0.18, 1.8, 17], "900 K": [0.016, 0.16, 1.6, 15]}, "second": {"300 K": [0.019, 0.19, 1.9, 16], "600 K": [0.017, 0.17, 1.7, 14], "900 K": [0.015, 0.15, 1.4, 12]}, "third": {"300 K": [0.012, 0.12, 1.3, 14], "600 K": [0.013, 0.13, 1.4, 13], "900 K": [0.013, 0.13, 1.3, 11]}}, "fermi_level_above_the_conduction_band_bottom_eV": {"300 K": [-0.1, -0.04, 0.03, 0.19], "600 K": [-0.26, -0.14, -0.02, 0.17], "900 K": [-0.45, -0.27, -0.09, 0.14]}, "conductivity_mass_in_electron_masses": {"300 K": [1.6, 1.6, 1.7, 1.8], "600 K": [1.7, 1.7, 1.8, 1.9], "900 K": [1.9, 1.9, 2.0, 2.2]}, "seebeck_mass_in_electron_masses": {"300 K": [1.6, 1.6, 1.7, 2.3], "600 K": [1.8, 1.9, 1.9, 2.2], "900 K": [1.9, 1.9, 2.0, 2.0]}, "highest_power_factor_over_relaxation_time_1e10_W_per_m_K2_s": {"300 K": 7.2, "600 K": 20, "900 K": 28}, "doping_at_that_power_factor_per_cm3": {"300 K": 1e+21, "600 K": 9e+20, "900 K": 8e+20}, "seebeck_coefficient_at_that_power_factor_microvolt_per_K": {"300 K": -68, "600 K": -125, "900 K": -161}, "with_a_coefficient_of_at_least_100_microvolt_per_K": {"highest_power_factor_over_relaxation_time_1e10_W_per_m_K2_s": {"300 K": 5.9}, "doping_at_that_power_factor_per_cm3": {"300 K": 4e+20}, "seebeck_coefficient_at_that_power_factor_microvolt_per_K": {"300 K": -101}}, "gap_of_these_bands_eV": 2.71}, "ground_state": {"method": "r²SCAN", "program": "dft", "energy_above_hull_meV_per_atom": 30, "magnetic_order": "none"}, "notes_on_the_results": {"notes": ["The bands are r²SCAN's, corrected by a fit to HSE06's own levels at 40 k-points. Near the edges the fit misses a point that is left out of it by about 2 meV, on average.", "The bands have a gap of 2.71 eV, against a gap of 2.04 eV in r²SCAN with spin–orbit coupling.", "Within 0.3 eV of their bottom, the conduction bands have minima at the zone-boundary point k = (1, 0, 0) (one valley) and at the zone-boundary point k = (0, 0, 0.5) (one valley, 0.15 eV higher). Here k is in the reciprocal axes of the conventional cell. Valleys with a barrier of under 15 meV between them count as one.", "The highest power factor is sought among the dopings of 10¹⁷ to 10²¹ per cm³ that give the coefficient the carriers' own sign, and leave the Fermi level within 0.5 eV of the gap. At 300 K it is still rising at one of those limits. At 300 K its coefficient is under 100 μV/K in size, so the carriers' own conduction of heat would leave a poor thermoelectric.", "The remaining notes are on the crystal's structure and ground state.", "The crystal lies 30 meV per atom above another structure of this formula, one from the Materials Project in space group Pmn2_1."]}, "run_times": {"this_property": ["r²SCAN+SOC single point with band energies, 7 runs (16 atoms, 48 k-points): from 10 s (bands at 10 k-points) to 25 s (bands at 76 k-points) on 16 vCPUs (AMD EPYC), summing to 1.9 min.", "Gaussian-process model of a hybrid's correction to the bands, 3 runs: 1 to 2 s each on 4 vCPUs (Intel Xeon), summing to 4 s.", "HSE06+SOC single point with band energies, 2 runs (16 atoms, 3×3×3 k-mesh, light settings): 49 s (bands at 12 k-points) and 73 s (bands at 18 k-points) on 16 vCPUs (AMD EPYC).", "BoltzTraP2, band interpolation and Boltzmann transport (16 atoms, 9 bands, 231 irreducible k-points): 6 s on 4 vCPUs (Intel Xeon).", "BoltzTraP2, band interpolation and search for valleys (16 atoms, 9 bands, 231 irreducible k-points): 2 s on 4 vCPUs (Intel Xeon).", "Together these used 63 vCPU-minutes."]}}